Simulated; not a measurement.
{"formula": "UAu2Al", "space_group": "Pnma", "property": "surface energy and work function", "of": {"face": "(0 1 0)", "termination": "half a plane of UAl, with Au at 1.42 Å beneath it as cut"}, "method": {"name": "r²SCAN on a slab", "program": "dft", "known_error": "In our r²SCAN tests on four faces of Fe and Ni, work functions were 0.25 to 1.0 eV too low, and Fe's mean surface energy matched measurement; other magnets' are untested."}, "notes": ["The slab was started in the crystal's magnetic order, and no other was tried at the face.", "Its f electrons can settle in other orbitals than the crystal's, which isn't checked directly. In our tests that moved a metal's surface energy by about 0.1 J/m², and made an oxide's far too high.", "The surface stress is rough: in our test on one face of a metal, it went from 0.8 to 1.9 N/m with the mesh and the thickness.", "The moments are sizes, for each element's outermost atoms, however deep those lie. Each is within a sphere whose radius is about 0.4 of its atom's shortest bond, so a change in that bond at the face changes the value by that alone.", "The cut leaves half of one plane on each side, and a face that ends in a whole plane can have very different values.", "The cut breaks 16.8 U–Au (3.06 to 3.45 Å), 12.6 Au–Al (2.62 to 2.79 Å), 4.2 Au–Au (2.85 Å) and 4.2 U–Al (3.31 Å) bonds per nm², for the two new faces together.", "The slab is bare and stoichiometric. A learned potential (PET-OMat) chose its cut and starting positions, from which r²SCAN relaxed it. A reconstruction may have been missed, and no other thickness was tried.", "The values leave out spin–orbit coupling.", "The remaining notes are on the crystal's structure and ground state.", "A partly filled 5f shell has several states in r²SCAN, and a calculation can end in one that is up to 0.1 eV per atom above the lowest, with another gap and another ranking of the magnetic orders. In our tests, r²SCAN's volumes for metals with moments on uranium ran from 4% too small to 7% too large.", "DFT can miss strong correlation in the 5f bands of uranium, so the real states at the Fermi level may be quite different.", "r²SCAN can give a metal moments that are too large, or that the real one lacks, and can choose the wrong order."], "caution": "Some of these results are doubtful; see the notes after them.", "values": {"surface_energy_J_per_m2": 1.5, "work_function_eV": 3.39, "tensile_surface_stress_averaged_over_directions_N_per_m": 0.7, "outer_atoms_move_out_from_slab_middle_A": {"U": -0.35, "Al": -0.41}, "moment_within_spheres_of_topmost_atoms_μB": {"U": 2.78}, "their_moment_within_spheres_in_the_crystal_μB": {"U": 2.56}}, "structure": {"cell": {"a": 8.456, "b": 6.94, "c": 5.632}, "sites": [["U", "4c", 0.0589, 0.25, 0.1559], ["Au", "8d", 0.1732, 0.0449, 0.6257], ["Al", "4c", 0.3901, 0.25, 0.8428]], "relaxed_in": "r²SCAN", "starting_structure": "a calculated one from the Materials Project", "slab": {"atoms": 32, "thickness_A": 13.9, "surface_cell": {"a": 5.63, "b": 8.46, "gamma": 90.0}}}, "ground_state": {"method": "r²SCAN", "program": "dft", "energy_above_hull_meV_per_atom": 44, "magnetic_order": "antiferromagnetic"}, "notes_on_the_results": {"notes": ["Those differ slightly, which adds to the error of any difference between the runs, and can by itself fail a check.", "Another cut of this face gives 1.36 J/m², as the mean of its two sides.", "The remaining notes are on the crystal's structure and ground state.", "The ground state's moments on uranium are the spins alone, without the orbital moments that spin–orbit coupling brings. The real moments on uranium, and their order, may be quite different, and in many such metals they vanish."]}, "run_times": {"this_property": ["The learned potential PET-OMat, first guess at the structure, which DFT may not use (16 atoms): 11 s on 4 vCPUs (Intel Xeon).", "The learned potential PET-OMat, screening and relaxations of candidate slabs, 3 runs (at most 96 atoms): from 44 s (1 face) to 3.1 min (12 faces) on 16 vCPUs, summing to 5.0 min.", "r²SCAN relaxation in a fixed cell, with its SCF unconverged (32 atoms, 30 k-points, spin-polarised, cell with vacuum, 3 steps): 22 min on 16 vCPUs (Intel Xeon).", "r²SCAN relaxation in a fixed cell (32 atoms, 30 k-points, spin-polarised, cell with vacuum, 6 steps): 37 min on 32 vCPUs (AMD EPYC).", "r²SCAN relaxation in a fixed cell (32 atoms, 42 k-points, spin-polarised, cell with vacuum, 5 steps): 32 min on 16 vCPUs (Intel Xeon).", "r²SCAN single point, with its SCF unconverged, 2 runs (32 atoms, spin-polarised, cell with vacuum): 14 min (56 k-points) and 27 min (80 k-points) on 16 vCPUs (AMD EPYC).", "r²SCAN single point, 2 runs (32 atoms, spin-polarised, cell with vacuum): 33 min (56 k-points) and 59 min (80 k-points) on 32 vCPUs (Intel Xeon).", "r²SCAN single point, 6 runs (spin-polarised): from 81 s (16 atoms, 640 k-points) to 11 min (32 atoms, 70 k-points, cell with vacuum) on 16 vCPUs, summing to 25 min.", "r²SCAN relaxation in a fixed cell, 3 runs (32 atoms, spin-polarised, cell with vacuum): from 3.0 min (42 k-points, 5 steps) to 27 min (35 k-points, 15 steps) on 16 vCPUs, summing to 38 min.", "Together these used 112 vCPU-hours.", "These runs were for 5 cuts of its faces together."]}}